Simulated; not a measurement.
{"formula": "Au3InGaSn", "space_group": "P2_1/m", "property": "orbital make-up of the electronic states", "method": {"name": "r²SCAN, with Löwdin's projections of the states", "program": "our DFT code", "known_error": "In our tests on 61 crystals, our DFT code and VASP agreed within 0.05 eV on a centre and 1 point on a share nine times in ten, but another choice of orbitals often changes a share by 10 to 60% of itself, and typically moves a centre by 0.1 eV, or by 0.3 for an early metal's d and 0.7 for a metal's p."}, "notes": ["Our DFT code projects the states on free atoms' orbitals, made orthogonal by Löwdin's method, and our own script averages over energy, so counts and shares are approximate.", "A shell's centre is the mean energy of the middle 80% of its filled states, over all its element's atoms, and its marks are the means around their 10% and 90% points. Its count includes its share of the bonds, so a formally empty shell has one too.", "Energies are from the Fermi level, and states are counted down to −12 eV, or −17 for In 5s, In 5p, Ga 4s, Ga 4p, Sn 5s and Sn 5p. A shell may have gaps between its marks, so its centre is a mean and needn't be a level. Weight in a distant band can pull a mark far out, and the centre too.", "Densities of states are of both spins, and are converged to about 5%, except beside narrow peaks and in dips. Those at the Fermi level are averaged over about 0.1 eV, so beside a steep edge they take in its tail.", "The rest of the states lies in shells that aren't named, such as most elements' outer s, or in no orbital, as between the atoms. Most metals' empty p shells aren't projected on, so their neighbours' counts and shares take in part of that weight.", "These states are calculated without spin–orbit coupling, which would split Au 5d, In 5p and Sn 5p."], "structure": {"cell": {"a": 7.764, "b": 3.893, "c": 8.128, "beta": 93.91}, "sites": [["Au", "2e", 0.1071, 0.25, 0.2068], ["Au", "2e", 0.3817, 0.25, 0.9279], ["Au", "2e", 0.7465, 0.25, 0.5537], ["In", "2e", 0.4788, 0.25, 0.3004], ["Ga", "2e", 0.8316, 0.25, 1.0023], ["Sn", "2e", 0.1305, 0.25, 0.6611]], "relaxed_in": "r²SCAN", "starting_structure": "a calculated one from the Alexandria database"}, "values": {"filled_shells": {"Au 5d": {"electrons_per_atom": 9.6, "centre_eV": -5.16, "lower_mark_eV": -6.5, "upper_mark_eV": -3.7}, "In 5s": {"electrons_per_atom": 1.4, "centre_eV": -5.27, "lower_mark_eV": -8.3, "upper_mark_eV": -1.2}, "In 5p": {"electrons_per_atom": 2.0, "centre_eV": -3.81, "lower_mark_eV": -8.0, "upper_mark_eV": -0.6}, "Ga 4s": {"electrons_per_atom": 1.4, "centre_eV": -6.2, "lower_mark_eV": -9.6, "upper_mark_eV": -1.2}, "Ga 4p": {"electrons_per_atom": 2.0, "centre_eV": -4.34, "lower_mark_eV": -8.6, "upper_mark_eV": -0.7}, "Sn 5s": {"electrons_per_atom": 1.7, "centre_eV": -6.97, "lower_mark_eV": -10.1, "upper_mark_eV": -1.7}, "Sn 5p": {"electrons_per_atom": 2.5, "centre_eV": -3.79, "lower_mark_eV": -7.6, "upper_mark_eV": -0.6}}, "states_at_the_fermi_level_per_eV_per_atom": 0.3, "mean_states_per_eV_per_atom_in_ranges_from_the_fermi_level": {"−1.5 to 0 eV": 0.32, "−0.3 to 0 eV": 0.29, "0 to 0.3 eV": 0.37, "0 to 1.5 eV": 0.37}, "shares_at_the_fermi_level_percent": {"Sn 5p": 22, "In 5p": 20, "Ga 4p": 16, "Au 5d": 12, "Ga 4s": 6, "In 5s": 5, "Sn 5s": 4, "the rest": 15}, "states_at_the_fermi_level_per_eV_per_atom_of_its_element": {"Au 5d": 0.071, "In 5s": 0.093, "In 5p": 0.36, "Ga 4s": 0.11, "Ga 4p": 0.28, "Sn 5s": 0.081, "Sn 5p": 0.39}}, "ground_state": {"method": "r²SCAN", "program": "our DFT code", "energy_above_hull_meV_per_atom": 33, "magnetic_order": "none"}, "notes_on_the_results": {"notes": ["Within 1.5 eV of the Fermi level the density of states, per eV and atom and averaged over about 0.1 eV, is highest (0.39) at +0.70 eV. Within 1.5 eV of the Fermi level it is lowest (0.28) at −0.50 eV."]}, "run_times": {"this_property": ["Our DFT code, r²SCAN single point with density of states (12 atoms, 225 k-points, 1,224-point k-mesh for the density of states): 47 s on 16 vCPUs (AMD EPYC)."]}}